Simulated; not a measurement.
{"formula": "PrPdGa", "space_group": "Pnma", "property": "plasma frequency and Fermi velocity", "method": {"name": "r²SCAN", "program": "Our DFT code and BoltzTraP2 26.3.1", "known_error": "In our tests on 28 metals, its plasma frequencies missed the measured ones by 13% in the median and were mostly too high, most of all in the magnets Fe and FeSn, at 1.7 and 2.6 times the measured."}, "notes": ["BoltzTraP2 interpolated the bands from 959 irreducible k-points. The sums over the Fermi surface are at 300 K, without spin–orbit coupling. The plasma frequency is Drude's, unscreened. All electrons are taken to have one mean free path λ, which isn't calculated. Correlations that make electrons heavier are left out.", "The remaining notes are on the crystal's structure and ground state.", "Pr is calculated as trivalent, with its 4f electrons held in the core, so their moment and levels are left out. Its PAW file is pslibrary's, regenerated with an added f projector that was set by agreement with VASP."], "caution": "The crystal's structure or ground state is in some doubt; see the notes after the results.", "values": {"plasma_frequency_eV": 3.12, "rms_fermi_velocity_1e5_m_per_s": 3.63, "resistivity_times_mean_free_path_1e-16_ohm_m2": 20.1, "lowest_plasma_frequency_eV": 2.71, "highest_plasma_frequency_eV": 3.38, "resistivity_times_mean_free_path_along_best_axis_1e-16_ohm_m2": 17.1, "resistivity_times_mean_free_path_along_worst_axis_1e-16_ohm_m2": 25.6}, "structure": {"cell": {"a": 7.253, "b": 4.584, "c": 7.663}, "sites": [["Pr", "4c", 0.0229, 0.25, 0.1968], ["Pd", "4c", 0.2941, 0.25, 0.9068], ["Ga", "4c", 0.1737, 0.25, 0.5795]], "relaxed_in": "r²SCAN", "starting_structure": "a calculated one from the Materials Project"}, "ground_state": {"method": "r²SCAN", "program": "our DFT code", "energy_above_hull_meV_per_atom": 0, "magnetic_order_without_4f_moments": "none"}, "notes_on_the_results": {"notes": ["The plasma frequency is 3.38 eV along b, 3.24 along a and 2.71 along c, with a root mean square of 3.12. On their own k-mesh, these sums have 0.60 states per eV and atom at the Fermi level.", "The resistivity times λ is 17.1 × 10⁻¹⁶ Ω m² along b, 19.4 along a and 25.6 along c, with a harmonic mean of 20.1.", "The remaining notes are on the crystal's structure and ground state.", "Learned potentials relaxed some other structures of this formula and put them higher, and DFT didn't calculate them, so one may still be lower."]}, "run_times": {"this_property": ["Our DFT code, r²SCAN single point with band energies, 7 runs (12 atoms, 200 k-points): from 11 s (bands at 63 k-points) to 42 s (bands at 959 k-points) on 16 vCPUs (AMD EPYC), summing to 2.5 min.", "BoltzTraP2, band interpolation and Boltzmann transport, 4 runs (12 atoms, 8 bands): from 3 s (63 irreducible k-points) to 9 s (959 irreducible k-points) on 4 vCPUs (AMD EPYC), summing to 19 s.", "Together these used 41 vCPU-minutes."]}}